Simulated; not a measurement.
{"formula": "Ni3Cu", "space_group": "P4/mmm", "property": "optical response and colour of a metal", "method": {"name": "r²SCAN", "program": "dft", "known_error": "In our tests on 21 metals, its reflectance near 633 nm missed the measured one by 4 percentage points in the median, but by 19 to 28 in copper, TiN and AuAl₂, and in an earlier test by 38 in VN."}, "notes": ["The spectrum is that of independent particles, without local fields or spin–orbit coupling. The free electrons' damping isn't calculated, but taken as 0.1 eV. The transitions between bands are smeared by 0.1 eV, and their lifetimes, which would smooth peaks and dips, are left out.", "A reflectance is a flat surface's at normal incidence, and the colour is that of its mirror reflection in daylight. They and ε are means over polarisations. The film is free-standing and has that mean ε, and the sunlight is AM1.5G. The sphere is far smaller than the wavelength, and a value for a range is a mean over photon energy.", "r²SCAN puts the filled d bands of Cu too high, so any transitions from them begin too low, in a true metal by some tenths of an eV. These are the figures of the magnetic order that is given, and can change much with that order. The plasma energy and colour can be far off if the moments are false.", "The lowest plasmon is taken as the first energy at which ε₁ rises through zero with an ε₂ under 2, or under 5 if that zero is sharp.", "The remaining notes are on the crystal's structure and ground state.", "r²SCAN can give a metal moments that are too large, or that the real one lacks, and can choose the wrong order."], "caution": "The crystal's structure or ground state is in some doubt; see the notes after the results.", "values": {"unscreened_plasma_energy_of_free_electrons_eV": 4.99, "least_unscreened_plasma_energy_over_polarisations_eV": 4.1, "polarisation_of_plasmon_and_onset": "across c", "lowest_plasmon_eV": null, "interband_onset_eV": null, "reflectance_percent": {"450 nm": 65, "550 nm": 65, "633 nm": 70, "650 nm": 70}, "permittivity_at_633_nm": {"ε1": -14, "ε2": 20}, "interband_ε2": {"0.5 eV": 124, "0.75 eV": 81, "1 eV": 47, "1.25 eV": 38, "1.5 eV": 29, "2 eV": 19, "3 eV": 11, "5 eV": 3.9}, "plasmonic_quality_−ε1/ε2_at_633_nm": 0.73, "colour_CIELAB": {"L*": 85, "a*": 2, "b*": 1, "C*": 2}, "sunlight_absorbed_by_an_opaque_piece_percent": 28, "daylight_through_a_10_nm_film_percent": 22, "width_of_hyperbolic_range_eV": 0.0, "absorption_of_a_small_sphere_in_water_um2_per_um3": {"400 to 700 nm": 15, "700 to 1350 nm": 3.2}, "mean_interband_ε2_from_800_to_2500_nm": 57}, "structure": {"cell": {"a": 2.475, "c": 7.004}, "sites": [["Ni", "1a", 0, 0, 0], ["Ni", "2h", 0.5, 0.5, 0.2427], ["Cu", "1b", 0, 0, 0.5]], "relaxed_in": "r²SCAN", "starting_structure": "a calculated one from the Alexandria database"}, "ground_state": {"method": "r²SCAN", "program": "dft", "energy_above_hull_meV_per_atom": 32, "magnetic_order": "antiferromagnetic", "kind_of_order_is_decided_in_this_method": false}, "notes_on_the_results": {"notes": ["The free electrons' plasma energy is 4.99 eV (5.4 across c and 4.1 along c). The plasmon is given for light polarised across c, where the crystal conducts best. That polarisation's ε₁ first rises through zero at 4.98 eV, but with an ε₂ of 4.0 that is too damped to count as a plasmon. With such a loss a zero counts only if its width is under a fifth of its energy, and this one's width is 1.25 eV. That polarisation has no plasmon up to 24 eV.", "Up to 8 eV, the mean ε₂ of the transitions between bands has a local peak of 9.2 at 5.6 eV. For light polarised across c, the ε₂ of the transitions between bands is already over 1 at 0.3 eV, the lowest energy that is looked at, so no onset is given.", "At 633 nm, depending on the polarisation, it reflects 71% across c and 68% along c, a contrast of 3 points.", "Between 0.5 and 5 eV, a small sphere of it in water absorbs with its most prominent peak at 4.57 eV, where its cross-section for each volume is 102 μm² per μm³ and ε is −2.4 + 4.2i for the polarisation that absorbs most. The sphere's plasmon needs ε₁ near −3.5 and a small ε₂.", "The remaining notes are on the crystal's structure and ground state.", "Another structure of this formula, one from Alexandria in space group R-3m, lies 6 meV per atom below the crystal.", "The magnetic order is undecided, since the lowest states are too close to rank with confidence."]}, "run_times": {"this_property": ["r²SCAN single point with independent-particle optics (8 atoms, 2,400 k-points, 60 empty bands, spin-polarised): 53 min on 16 vCPUs (AMD EPYC)."]}}